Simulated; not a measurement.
{"formula": "LaGaO3", "space_group": "Pnma", "property": "point defect", "of": {"defect": "N on O's site", "site": ["O", "8d", 0.2262, 0.5371, 0.7267]}, "method": {"name": "HSE06 supercell at one k-point, with the atoms held where r²SCAN left them after a search in PBEsol, and corrected for its size", "program": "VASP 6.6.1, with our DFT code for the band gap and the permittivities, and pydefect 0.10.1 for the correction", "known_error": "Only two deep acceptors' levels were checked, which were 0.06 and 0.13 eV deeper than measured."}, "notes": ["The remaining notes are on the crystal's structure and ground state.", "The gap in r²SCAN is typically 20 to 30% too narrow, by our tests."], "caution": "Some of these results are doubtful; see the notes after them.", "structure": {"cell": {"a": 5.501, "b": 7.782, "c": 5.523}, "sites": [["La", "4c", 0.0203, 0.25, 0.4947], ["Ga", "4a", 0, 0, 0], ["O", "4c", -0.0086, 0.25, 0.9307], ["O", "8d", 0.2262, 0.5371, 0.7267]], "relaxed_in": "r²SCAN", "starting_structure": "a measured one from the Crystallography Open Database"}, "values": {"host_band_gap_eV": 5.42, "stable_charges": null, "transition_levels": [{"charges": "+3/0", "above_valence_band_eV": null, "below_conduction_band_eV": null}, {"charges": "0/-1", "above_valence_band_eV": 1.98, "below_conduction_band_eV": 3.44}]}, "ground_state": {"method": "r²SCAN", "program": "our DFT code", "energy_above_hull_meV_per_atom": 0, "magnetic_order": "none"}, "notes_on_the_results": {"notes": ["Charges from +3 to −1 were calculated, in a supercell of 80 atoms whose images lie 11.0 Å apart. There, at one mean-value k-point, away from Γ, VASP relaxed 18 defect structures with PBEsol, and then, with r²SCAN, the best at each charge that the defect held. A relaxation stops, often at its first step in the second functional, once it is predicted to gain under 4 meV more in the first or 8 meV in the second, and that gain is counted. One that runs out of steps may have up to 50 meV left. The size correction (after Kumagai and Oba) uses a static permittivity of 25 to 31 by axis. Of two sites it is on the one that is lowest at a charge of −1, by 0.00 eV in PBEsol. Its other charges were started only there, and on another site its levels may differ.", "VASP then ran HSE06 on five of the defect's structures and on the perfect cell, with the atoms held. Those are the states that were stable in r²SCAN or might become so, and the hybrid hasn't tested any other charge. The valence-band top is the perfect cell's highest level, moved by r²SCAN's step from its k-point to the true top, and the gap of 5.4 eV is HSE06's by our DFT code.", "The study in r²SCAN has these doubts. The closed shell at a charge of +1 came out unstable beside a stable open one, from whose structure it wasn't started. So a lower form or spin of it may have been missed, and its energy and levels aren't settled. The hybrid ran only on its structures, so a level beside a charge of +1 isn't settled here either.", "As the Fermi level rises through the gap, the defect's charge seems to go from +3 to 0, then −1. (+3/0) isn't settled, and came out 1.57 eV above the valence-band top and 3.84 eV below the conduction-band bottom. It takes more than one electron at once (negative U), and there the charge +2 lies 0.14 eV higher and +1 lies 0.22 eV higher. (0/−1) lies 1.98 eV above the valence-band top and 3.44 eV below the conduction-band bottom.", "Counting from the valence-band top, the study from r²SCAN's energies, in the same gap, has (+3/0) at 1.44 eV; (0/−1) at 2.07 eV. Not all of that study's levels are settled.", "At a charge of −1, it has 2 Ga at 1.93 Å and 3 La at 2.41 to 2.74 Å, where O had 2 Ga at 1.98 Å and 3 La at 2.47 to 2.81 Å. At a charge of 0, with one unpaired electron and 71% of the atoms' spin on one N, it has 2 Ga at 1.99 Å and 3 La at 2.53 to 2.79 Å, where O had 2 Ga at 1.98 Å and 3 La at 2.47 to 2.81 Å. At a charge of +3, it has 2 O at 1.46 to 1.49 Å, 1 Ga at 1.88 Å and 1 La at 2.52 Å, where O had 2 Ga at 1.98 Å and 3 La at 2.47 to 2.81 Å (of which 2 La are now 2.81 to 4.03 Å away and 1 Ga is now 3.45 Å away), and lies 1.5 Å off the site.", "No charge more positive than +3 was calculated, though it may reach one, so a level may be missing. Only the nearest neighbours are listed, so longer bonds may be left out.", "HSE06 often makes so wide a gap too narrow, by a few tenths of an eV or, in the widest, by over 2 eV, so levels may lie further from one edge or both than is given, and one just inside the true gap may be missed."]}, "run_times": {"this_property": ["Our DFT code, r²SCAN single point (20 atoms, 36 k-points): 8 s on 4 vCPUs (AMD EPYC).", "Our DFT code, HSE06 single point with band energies (20 atoms, 24 k-points, bands at 4 k-points): 86 s on 16 vCPUs (AMD EPYC).", "Our DFT code, r²SCAN single point with band energies (20 atoms, 72 k-points, bands at 4 k-points): 15 s on 4 vCPUs (AMD EPYC).", "Our DFT code, r²SCAN DFPT Γ-point phonons, permittivity and Born charges with their ground state (20 atoms, 36 k-points, further k-points of its own for the field's response): 46 s on 16 vCPUs (AMD EPYC).", "pydefect, finite-size charge corrections, 23 runs: 2 to 3 s each on 4 vCPUs, summing to 52 s.", "Its runs, timed or not, include those on the perfect crystal, and the semilocal search for the defect's structures."]}}